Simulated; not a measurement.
{"material": "P-31m Ta₂N(0001) on Cmcm BaPd(010)", "family": "joints between two conductors", "design": {"substrate": "BaPd", "film": "Ta2N", "fit": 1}, "method": "One abrupt interface between two stoichiometric slabs in vacuum, at 0 K, with the film strained to the substrate. Each crystal was relaxed beforehand in r²SCAN+rVV10 in VASP. The learned potential PET-MAD ranked its faces and endings, and with D3 chose the arrangement, and but for a ferromagnet set the film's thinning and inner displacements and each slab's far face, which DFT holds as they are. r²SCAN+rVV10 in our DFT code (PAW, 480 eV, dipole correction) relaxed up to 6 Å on each side of the interface, and the same atoms of each slab alone, for up to three pairs of endings. The values are those of the pair with the highest work of separation less what its two cuts cost in the potential.", "check_against_measurements": {"summary": "The works were compared with published values for 30 pairs. The 6 pairs of solid elements, whose values rest on estimated surface energies, were 0.27 J/m² off (root mean square), but the 24 of a metal on a carbide, nitride or boride, mostly measured as liquid drops and then raised by 28% (the median by which the solid metals' calculated surface energies exceed their liquids' measured surface tensions), were 1.3 J/m² too high on average, and their differences hardly beat predicting none (1.15 against 1.26 J/m²). The work functions of 41 faces, nearly all of elements, were 0.31 eV off, and 0.11 eV too low on average. Works between other compounds, and the distance, are unchecked. About a fifth of the library was added after this comparison: most of its magnets, ordered alloys and semimetals, every crystal of over 24 atoms, and those with Pr, Nd or a noble gas.", "properties": {"work of separation": {"bar": "missed, with an error in a change of 1.18 J/m², against a bar of 0.45 and 1.44 for predicting no change", "least_change_taken_as_resolved": "1.45 J/m²"}, "contact potential": {"bar": "missed, with an error in a change of 0.41 eV, against a bar of 0.30 and 0.82 for predicting no change", "least_change_taken_as_resolved": "0.45 eV"}}}, "warnings": ["Nothing tests whether the two crystals would react, or whether this interface could be grown. Other faces, endings or oxygen contents can give very different values."], "caution": "Some of these results are doubtful; see the notes after them.", "substrate": {"formula": "BaPd", "space_group": "Cmcm", "lattice_lengths_A": [4.395, 11.812, 4.611], "face": "(010)", "cells_in_the_ending": 1, "outer_planes_before_relaxing": "Ba, Pd at 0.8 Å, Pd at 2.5 Å", "bare_work_function_eV": 2.16}, "film": {"formula": "Ta2N", "space_group": "P-31m", "lattice_lengths_A": [5.279, 5.279, 4.923], "face": "(0001)", "cells_in_the_ending": 1, "outer_planes_before_relaxing": "Ta₃, N at 1.2 Å, Ta₃ at 2.4 Å", "bare_work_function_eV": 4.91}, "fit": "5 cells of Ta₂N(0001) on 6 of BaPd(010), with [1-100] along [001], in 121.6 Å² and 183 atoms; the film is strained by +0.9% and −0.1% in the plane and −0.3% along its normal", "values": {"work_of_separation_J_per_m2": 2.07, "shortest_distance_across_A": 2.53, "contact_potential_eV": 2.75}, "standard_errors": {}, "definitions": {"work_of_separation_J_per_m2": "The energy to part the interface into two relaxed slabs, with the film still strained.", "shortest_distance_across_A": "The shortest distance between an atom of the substrate and one of the film.", "contact_potential_eV": "The film's work function less the substrate's, on the bare faces that join."}, "search": ["the learned potential PET-MAD, with D3's dispersion, relaxed 30 placings of 3 pairs of endings, and has a work of separation of 2.13 J/m² for this one", "BaPd ends, before relaxing and in one cell of its face, in Ba, Pd at 0.8 Å, Pd at 2.5 Å", "Ta₂N ends, before relaxing and in one cell of its face, in Ta₃, N at 1.2 Å, Ta₃ at 2.4 Å"], "other_endings": ["in the same DFT with Ta₂N ending in N, Ta₃ at 1.2 Å, N at 2.5 Å, which ranks 0.56 J/m² behind: contact potential +2.68 eV and work of separation 1.29 J/m²", "in the same DFT with Ta₂N ending in N₂, Ta₃ at 1.2 Å, N at 2.5 Å, which ranks 0.84 J/m² behind: contact potential +2.70 eV and work of separation 1.24 J/m²"], "bonding": "shortest distance across 2.53 Å (Ta–Pd, the film's atom first); contacts within 1.17 times their covalent radii and 0.7 Å of both atoms' shortest: Ta–Pd 14.0 per nm² at 2.53–3.21 Å, Ta–Ba 1.6 per nm² at 3.13–3.19 Å", "structure": {"cell_A": [[0.0, 9.222, 0.0], [-13.184, -4.611, 0.0], [0.0, 0.0, 38.4]], "symbols": "Ba Pd Pd Ba Ba Pd Pd Ba Ba Pd Pd Ba Ba Pd Pd Ba Ba Pd Pd Ba Ba Pd Pd Ba Ba Pd Pd Ba Ba Pd Pd Ba Ba Pd Pd Ba Ba Pd Pd Ba Ba Pd Pd Ba Ba Pd Pd Ba N N Ta Ta Ta N Ta Ta Ta N N Ta Ta Ta N Ta Ta Ta N N Ta Ta Ta N Ta Ta Ta N N Ta Ta Ta N Ta Ta Ta N N Ta Ta Ta N Ta Ta Ta N N Ta Ta Ta N Ta Ta Ta N N Ta Ta Ta N Ta Ta Ta N N Ta Ta Ta N Ta Ta Ta N N Ta Ta Ta N Ta Ta Ta N N Ta Ta Ta N Ta Ta Ta N N Ta Ta Ta N Ta Ta Ta N N Ta Ta Ta N Ta Ta Ta N N Ta Ta Ta N Ta Ta Ta N N Ta Ta Ta N Ta Ta Ta N N Ta Ta Ta N Ta Ta Ta", "substrate_atoms": 48, "positions_from_the_learned_potential_A": [[-6.59, 1.16, 6.6], [-8.79, 3.47, 7.58], [-8.79, 1.16, 9.08], [-6.59, 3.46, 9.92], [-8.82, 1.16, 12.55], [-6.48, 3.56, 13.32], [-6.55, 1.57, 16.66], [-4.04, 3.44, 15.63], [-6.59, 5.77, 6.6], [-8.79, -1.14, 7.58], [-8.79, 5.77, 9.08], [-6.59, -1.15, 9.92], [-8.81, 5.76, 12.6], [-6.68, -1.15, 13.08], [-6.57, 5.28, 16.56], [-4.67, -1.27, 15.61], [-2.2, 1.16, 6.6], [-4.4, 3.47, 7.58], [-4.39, 1.16, 9.08], [-2.2, 3.46, 9.92], [-4.42, 1.17, 12.53], [-2.11, 3.45, 13.09], [-2.36, 0.84, 16.68], [-13.04, -1.23, 15.73], [-2.2, 5.77, 6.6], [-4.4, -1.14, 7.58], [-4.39, 5.77, 9.08], [-2.2, 8.07, 9.92], [-4.4, 5.75, 12.46], [-2.32, 8.07, 13.11], [-2.11, 5.95, 16.63], [-0.33, 8.13, 15.55], [-10.99, -3.45, 6.6], [-0.0, 3.47, 7.58], [-13.18, -3.45, 9.08], [-10.99, -1.15, 9.92], [-13.14, -3.46, 12.51], [-10.95, -1.14, 13.21], [-11.01, 5.21, 16.44], [-8.81, -1.16, 15.82], [-10.99, 1.16, 6.6], [-0.0, 8.08, 7.58], [-13.18, 1.16, 9.08], [-10.99, 3.46, 9.92], [-13.16, 1.16, 12.6], [-11.05, 3.47, 13.53], [-11.09, 1.66, 16.45], [-8.67, 3.38, 15.54], [-2.33, 6.53, 31.8], [-12.88, 3.46, 31.8], [-12.05, 5.0, 30.87], [-11.99, 1.96, 30.86], [-1.44, 8.04, 30.86], [-12.89, 0.39, 29.64], [-0.58, 0.38, 28.45], [-11.13, 3.45, 28.46], [-0.59, 6.53, 28.45], [-2.34, 6.54, 27.22], [-12.89, 3.46, 27.22], [-12.02, 4.99, 25.98], [-12.01, 1.92, 25.98], [-1.46, 8.07, 25.97], [-12.89, 0.38, 24.76], [-0.58, 0.38, 23.55], [-11.13, 3.46, 23.55], [-0.58, 6.53, 23.55], [-2.35, 6.54, 22.31], [-12.88, 3.45, 22.29], [-12.01, 4.99, 21.04], [-12.0, 1.9, 21.07], [-1.47, 8.07, 21.07], [-12.89, 0.37, 19.89], [-0.53, 0.43, 18.66], [-11.14, 3.43, 18.54], [-0.52, 6.58, 18.69], [-7.61, 6.53, 31.8], [-4.97, -1.15, 31.8], [-4.14, 0.39, 30.87], [-4.08, 6.57, 30.86], [-6.71, -1.19, 30.86], [-4.98, 5.0, 29.64], [-5.85, 0.38, 28.45], [-3.22, 8.07, 28.46], [-5.86, 6.53, 28.45], [-7.62, 6.54, 27.22], [-4.98, -1.16, 27.22], [-4.11, 0.38, 25.98], [-4.1, 6.53, 25.98], [-6.74, -1.15, 25.97], [-4.98, 4.99, 24.76], [-5.85, 0.39, 23.57], [-3.22, 8.06, 23.56], [-5.86, 6.53, 23.57], [-7.63, 6.53, 22.33], [-4.97, -1.16, 22.33], [-4.08, 0.38, 21.12], [-4.12, 6.54, 21.08], [-6.75, -1.13, 21.15], [-5.02, 5.0, 19.89], [-5.82, 0.25, 18.72], [-3.18, 8.02, 18.66], [-5.89, 6.59, 18.69], [-4.97, 1.92, 31.8], [-2.33, 3.46, 31.8], [-1.5, 5.0, 30.87], [-1.44, 1.96, 30.86], [-4.08, 3.42, 30.86], [-2.34, 0.39, 29.64], [-3.22, 4.99, 28.45], [-0.59, 3.45, 28.46], [-3.22, 1.92, 28.45], [-4.98, 1.93, 27.22], [-2.35, 3.46, 27.22], [-1.47, 4.99, 25.98], [-1.47, 1.92, 25.98], [-4.1, 3.46, 25.97], [-2.35, 0.38, 24.76], [-3.22, 5.0, 23.56], [-0.59, 3.46, 23.55], [-3.22, 1.92, 23.56], [-4.98, 1.93, 22.32], [-2.35, 3.46, 22.31], [-1.45, 5.01, 21.1], [-1.47, 1.91, 21.07], [-4.12, 3.49, 21.09], [-2.35, 0.37, 19.87], [-3.25, 4.96, 18.69], [-0.73, 3.42, 18.79], [-3.38, 1.97, 18.75], [-12.88, -2.69, 31.8], [-10.24, -1.15, 31.8], [-9.41, 0.39, 30.87], [-9.35, -2.65, 30.86], [-11.99, -1.19, 30.86], [-10.25, 5.0, 29.64], [-11.13, 0.38, 28.45], [-8.5, -1.16, 28.46], [-11.13, -2.69, 28.45], [-12.89, -2.68, 27.22], [-10.26, -1.16, 27.22], [-9.38, 0.38, 25.98], [-9.38, -2.69, 25.98], [-12.01, -1.15, 25.97], [-10.26, 4.99, 24.76], [-11.13, 0.39, 23.56], [-8.5, -1.16, 23.57], [-11.14, -2.7, 23.56], [-12.89, -2.69, 22.3], [-10.26, -1.17, 22.33], [-9.34, 0.38, 21.15], [-9.4, -2.73, 21.08], [-12.0, -1.13, 21.09], [-10.27, 4.98, 19.84], [-11.11, 0.29, 18.64], [-8.57, -1.27, 18.9], [-11.19, -2.65, 18.65], [-10.24, 1.92, 31.8], [-7.6, 3.46, 31.8], [-6.77, 5.0, 30.87], [-6.71, 1.96, 30.86], [-9.35, 3.42, 30.86], [-7.61, 0.39, 29.64], [-8.49, 4.99, 28.45], [-5.86, 3.45, 28.46], [-8.5, 1.92, 28.45], [-10.25, 1.93, 27.22], [-7.62, 3.46, 27.22], [-6.75, 4.99, 25.98], [-6.74, 1.92, 25.98], [-9.37, 3.46, 25.97], [-7.62, 0.38, 24.76], [-8.5, 4.98, 23.56], [-5.87, 3.46, 23.55], [-8.5, 1.92, 23.56], [-10.25, 1.94, 22.31], [-7.63, 3.46, 22.29], [-6.76, 5.01, 21.06], [-6.73, 1.92, 21.06], [-9.38, 3.45, 21.02], [-7.61, 0.38, 19.91], [-8.51, 5.05, 18.58], [-6.01, 3.44, 18.66], [-8.62, 1.84, 18.68]], "relaxed_positions_A": [[-6.59, 1.16, 6.6], [-8.79, 3.47, 7.58], [-8.79, 1.16, 9.08], [-6.59, 3.46, 9.92], [-8.81, 1.17, 12.55], [-6.53, 3.47, 13.48], [-6.67, 1.83, 16.71], [-3.98, 3.45, 15.68], [-6.59, 5.77, 6.6], [-8.79, -1.14, 7.58], [-8.79, 5.77, 9.08], [-6.59, -1.15, 9.92], [-8.82, 5.78, 12.48], [-6.72, -1.15, 13.04], [-6.59, 5.08, 16.7], [-4.95, -1.12, 15.65], [-2.2, 1.16, 6.6], [-4.4, 3.47, 7.58], [-4.39, 1.16, 9.08], [-2.2, 3.46, 9.92], [-4.43, 1.18, 12.5], [-2.15, 3.49, 13.05], [-2.35, 0.51, 16.71], [-13.18, -1.14, 15.78], [-2.2, 5.77, 6.6], [-4.4, -1.14, 7.58], [-4.39, 5.77, 9.08], [-2.2, 8.07, 9.92], [-4.43, 5.77, 12.53], [-2.38, 8.11, 13.25], [-2.42, 6.44, 16.86], [-0.13, 7.97, 15.47], [-10.99, -3.45, 6.6], [-0.0, 3.47, 7.58], [-13.18, -3.45, 9.08], [-10.99, -1.15, 9.92], [-13.2, -3.44, 12.53], [-11.01, -1.14, 13.21], [-11.33, 5.31, 16.55], [-8.96, -1.15, 15.84], [-10.99, 1.16, 6.6], [-0.0, 8.08, 7.58], [-13.18, 1.16, 9.08], [-10.99, 3.46, 9.92], [-13.19, 1.14, 12.44], [-11.06, 3.46, 13.1], [-11.06, 1.58, 16.57], [-9.01, 3.56, 15.53], [-2.29, 6.52, 31.87], [-12.83, 3.45, 31.87], [-12.0, 4.99, 30.93], [-11.94, 1.95, 30.92], [-1.39, 8.02, 30.93], [-12.84, 0.37, 29.71], [-0.53, 0.37, 28.52], [-11.09, 3.44, 28.52], [-0.54, 6.52, 28.52], [-2.3, 6.53, 27.29], [-12.85, 3.44, 27.29], [-11.97, 4.98, 26.04], [-11.97, 1.91, 26.04], [-1.42, 8.06, 26.04], [-12.85, 0.37, 24.83], [-0.55, 0.37, 23.61], [-11.1, 3.44, 23.62], [-0.54, 6.52, 23.62], [-2.3, 6.53, 22.38], [-12.85, 3.44, 22.36], [-11.98, 4.98, 21.11], [-11.95, 1.9, 21.13], [-1.43, 8.05, 21.12], [-12.84, 0.37, 19.95], [-0.51, 0.37, 18.69], [-11.13, 3.42, 18.66], [-0.49, 6.58, 18.76], [-7.56, 6.52, 31.87], [-4.92, -1.16, 31.87], [-4.09, 0.38, 30.93], [-4.03, 6.56, 30.92], [-6.67, -1.2, 30.93], [-4.93, 4.99, 29.71], [-5.81, 0.37, 28.52], [-3.18, 8.05, 28.52], [-5.81, 6.52, 28.52], [-7.57, 6.53, 27.29], [-4.93, -1.17, 27.29], [-4.06, 0.37, 26.04], [-4.06, 6.52, 26.04], [-6.69, -1.16, 26.04], [-4.94, 4.98, 24.83], [-5.82, 0.38, 23.62], [-3.18, 8.05, 23.63], [-5.82, 6.52, 23.63], [-7.58, 6.52, 22.38], [-4.94, -1.17, 22.39], [-4.06, 0.38, 21.16], [-4.07, 6.51, 21.14], [-6.7, -1.16, 21.17], [-4.95, 4.99, 19.92], [-5.85, 0.34, 18.73], [-3.32, 8.07, 18.78], [-5.84, 6.57, 18.73], [-4.92, 1.91, 31.87], [-2.28, 3.45, 31.87], [-1.45, 4.99, 30.93], [-1.39, 1.95, 30.92], [-4.03, 3.41, 30.93], [-2.29, 0.37, 29.71], [-3.17, 4.98, 28.52], [-0.54, 3.44, 28.52], [-3.18, 1.91, 28.52], [-4.93, 1.92, 27.29], [-2.3, 3.44, 27.29], [-1.43, 4.98, 26.04], [-1.42, 1.91, 26.04], [-4.05, 3.45, 26.04], [-2.3, 0.37, 24.83], [-3.19, 4.99, 23.62], [-0.55, 3.44, 23.63], [-3.18, 1.91, 23.63], [-4.96, 1.92, 22.38], [-2.3, 3.44, 22.38], [-1.41, 4.99, 21.16], [-1.44, 1.89, 21.14], [-4.07, 3.47, 21.17], [-2.31, 0.36, 19.93], [-3.13, 4.87, 18.79], [-0.6, 3.34, 18.91], [-3.29, 1.96, 18.75], [-12.83, -2.7, 31.87], [-10.19, -1.16, 31.87], [-9.36, 0.38, 30.93], [-9.3, -2.66, 30.92], [-11.94, -1.2, 30.93], [-10.2, 4.99, 29.71], [-11.08, 0.37, 28.52], [-8.45, -1.17, 28.52], [-11.09, -2.7, 28.52], [-12.84, -2.7, 27.29], [-10.21, -1.17, 27.29], [-9.34, 0.37, 26.04], [-9.33, -2.7, 26.04], [-11.96, -1.16, 26.04], [-10.21, 4.98, 24.83], [-11.1, 0.38, 23.63], [-8.45, -1.17, 23.64], [-11.1, -2.71, 23.64], [-12.85, -2.71, 22.38], [-10.21, -1.18, 22.41], [-9.31, 0.37, 21.19], [-9.36, -2.73, 21.16], [-11.96, -1.15, 21.19], [-10.22, 4.97, 19.91], [-11.06, 0.27, 18.73], [-8.55, -1.29, 18.94], [-11.14, -2.64, 18.74], [-10.2, 1.91, 31.87], [-7.56, 3.45, 31.87], [-6.72, 4.99, 30.93], [-6.67, 1.95, 30.92], [-9.3, 3.41, 30.93], [-7.57, 0.37, 29.71], [-8.44, 4.98, 28.52], [-5.81, 3.44, 28.52], [-8.45, 1.91, 28.52], [-10.21, 1.92, 27.29], [-7.57, 3.44, 27.29], [-6.7, 4.98, 26.04], [-6.69, 1.91, 26.04], [-9.33, 3.45, 26.04], [-7.57, 0.37, 24.83], [-8.46, 4.98, 23.62], [-5.83, 3.45, 23.62], [-8.45, 1.91, 23.62], [-10.22, 1.92, 22.39], [-7.58, 3.45, 22.37], [-6.71, 4.99, 21.11], [-6.71, 1.92, 21.12], [-9.35, 3.45, 21.12], [-7.6, 0.38, 19.93], [-8.41, 4.99, 18.72], [-5.84, 3.36, 18.75], [-8.6, 1.89, 18.72]], "largest_force_eV_per_A": 0.064}, "notes_on_the_results": {"known_limit": "The crystals have begun to react or mix, which the values include, where atoms have lost at least half of their shortest bonds to their own crystal and are bonded to the other: 4 Pd of BaPd (from Pd to Ta). Where a line on other endings gives only their values, their warnings weren't printed. Such an ending may have a field, charge in its bands, next to no gap or rearranged atoms, as about half of those in a test of junctions did.", "warnings": ["The interface has rearranged, moving an atom of Pd in BaPd by 2.0 Å. The work includes that, and another search could end elsewhere."]}, "run_times": ["structure search with the learned potential PET-MAD and D3 (183 atoms): 334 s on 16 vCPUs (Intel Xeon).", "r²SCAN+rVV10 relaxation of a slab in our DFT code, 3 runs (48 to 183 atoms): 65 to 4,077 s each on 16 vCPUs (AMD EPYC).", "r²SCAN+rVV10 single point of a slab in our DFT code, 3 runs (183 atoms): 1,169 to 2,020 s each on 60 vCPUs (AMD EPYC, Intel Xeon).", "r²SCAN+rVV10 single point of a slab in our DFT code (48 atoms): 379 s on 16 vCPUs (AMD EPYC).", "r²SCAN+rVV10 relaxation of a slab in our DFT code, 3 runs (135 atoms): 152 to 340 s each on 16 vCPUs (AMD EPYC, Intel Xeon).", "r²SCAN+rVV10 single point of a slab in our DFT code, 3 runs (135 atoms): 213 to 381 s each on 16 vCPUs (AMD EPYC, Intel Xeon).", "r²SCAN+rVV10 relaxation of a slab in our DFT code (183 atoms): 2,777 s on 16 vCPUs (Intel Xeon)."]}